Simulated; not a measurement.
{"formula": "Ba4Au3Ge20", "space_group": "Pm-3n", "property": "the elastic constants, and the bulk, shear and Young's moduli, in HSE06", "method": {"name": "small strains in HSE06, starting from the crystal as relaxed in HSE06", "program": "dft", "run_in": "HSE06", "as_run": ["The DFT code strained the relaxed crystal in HSE06. Its stresses are corrected for a coarse k-mesh by runs of r²SCAN. r²SCAN has next to no gap there, so that correction is rough. In our tests on six metals, a third fewer k-points along each axis of the coarse mesh moved the bulk modulus by up to 1% and the shear modulus by up to 17%."], "by_quantity": ["elastic constant C₁₁, elastic constant C₁₂, elastic constant C₁₃, elastic constant C₃₃, elastic constant C₄₄, elastic constant C₆₆, isotropic Poisson's ratio, isotropic shear modulus, isotropic Young's modulus: HSE06; perhaps far from converged in the k-mesh"], "in_general": "The crystal is relaxed in HSE06, with D3 dispersion if its ground state is in HSE06+D3 or has layers, chains or molecules, and strained slightly along each independent direction, in its magnetic order. Each cell's atoms are relaxed on a coarse k-mesh, and r²SCAN's change of stress on a fine one corrects for that, except in magnetic, correlated or nearly gapless insulators. The moduli are Hill's means at 0 K. The DFT code relaxes the crystal and each strained cell's atoms, and gives the stresses. Our own scripts combine them and fit the constants.", "caveats": ["A hybrid's shear constants of a metal may be far from converged on this k-mesh, and any instability may be the mesh's. In one test in PBE0, C₁₁ − C₁₂ ran from −29 to +86 GPa over five meshes.", "Those differ slightly, which adds to the error of any difference between the runs, and can by itself fail a check."]}, "caution": "Some of these results are doubtful; see the notes after them.", "values": {"bulk_modulus_in_HSE06_in_GPa": 65, "shear_modulus_in_HSE06_in_GPa": 29, "Young's_modulus_in_HSE06_in_GPa": 76}, "structure": {"cell": {"a": 10.849}, "sites": [["Ba", "2a", 0, 0, 0], ["Ba", "6c", 0.25, 0, 0.5], ["Au", "6d", 0.25, 0.5, 0], ["Ge", "16i", 0.1833, 0.1833, 0.1833], ["Ge", "24k", 0, 0.1171, 0.3078]], "relaxed_in": "HSE06", "starting_structure": "a calculated one from the Materials Project"}, "notes_on_the_results": {"notes": ["The DFT code strained the relaxed crystal in HSE06. Its stresses are corrected for a coarse k-mesh by runs of r²SCAN. r²SCAN has next to no gap there, so that correction is rough. In our tests on six metals, a third fewer k-points along each axis of the coarse mesh moved the bulk modulus by up to 1% and the shear modulus by up to 17%.", "Elastic constants in GPa (atoms relaxed under strains of about 2%): C₁₁ = 96.4, C₁₂ = 49.7, C₄₄ = 33.4.", "A polycrystal, by Hill's mean: bulk modulus 65.3 GPa, shear modulus 28.9 GPa, Young's modulus 75.6 GPa, Poisson's ratio 0.31.", "A strain moves atoms by up to 0.11 Å, so a constant may depend on the strain's size.", "Held at HSE06's lattice and not its own, and with its atoms relaxed, r²SCAN gives a bulk modulus of 64.9 GPa and a shear modulus of 30.0 GPa."]}, "run_times": {"this_calculation": ["r²SCAN relaxation in a fixed cell for the elastic constants, 3 runs (54 atoms, 6×6×6 k-mesh): from 15 min (3 steps) to 2.7 h (7 steps) on 16 vCPUs (Intel Xeon), summing to 4.1 h.", "HSE06 relaxation in a fixed cell for the elastic constants, 2 runs (54 atoms, 4 k-points): 29 min (7 steps) and 39 min (6 steps) on 32 vCPUs.", "r²SCAN single point for the elastic constants, 2 runs (54 atoms, 4 k-points): 34 s each on 4 vCPUs (Intel Xeon).", "r²SCAN single point for the elastic constants, 2 runs (54 atoms, 6×6×6 k-mesh): 8.4 to 8.6 min each on 16 vCPUs (Intel Xeon).", "Together these used 107 vCPU-hours."]}}